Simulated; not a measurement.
{"formula": "KYTe2", "space_group": "R-3m", "property": "band gap under pressure", "method": {"name": "r²SCAN+rVV10, from cells of slightly less and more volume with the shape and atoms relaxed, at 0 K", "program": "dft", "known_error": "In our tests of r²SCAN on nine mostly stiff crystals without moments, the gap's dE/d ln V was on average 1.0 eV from the measured one and its dE/dP 7 meV per GPa, though a soft crystal's error per GPa can be many times that."}, "notes": ["The slopes leave out spin–orbit coupling, which can change them.", "The remaining notes are on the crystal's structure and ground state.", "The gap in r²SCAN+rVV10 is typically 20 to 30% too narrow, by our tests.", "With spin–orbit coupling a gap in r²SCAN+rVV10 is usually too narrow, so it needn't be nearer the real one than the gap without."], "caution": "Some of these results are doubtful; see the notes after them.", "values": {"gap_slope_with_pressure_meV_per_GPa": -78.0, "gap_slope_with_log_volume_eV": 2.49, "least_direct_gap_slope_with_log_volume_eV": 0.48, "hydrostatic_bulk_modulus_GPa": 31.9}, "structure": {"cell": {"a": 4.464, "c": 24.301}, "sites": [["K", "3a", 0, 0, 0], ["Y", "3b", 0, 0, 0.5], ["Te", "6c", 0, 0, 0.2373]], "relaxed_in": "r²SCAN+rVV10", "starting_structure": "a calculated one from the Materials Project"}, "ground_state": {"method": "r²SCAN+rVV10", "program": "dft", "energy_above_hull_meV_per_atom": 0, "band_gap_eV": 1.6, "band_gap_with_spin_orbit_eV": 1.31, "magnetic_order": "none"}, "notes_on_the_results": {"notes": ["With 2% less and more volume (steps of 0.02 in ln V), and the shape and atoms relaxed, the pressure changes by +0.67 and −0.61 GPa, which is a bulk modulus of 31.9 GPa. Each 1% of volume changes a by 0.30% and c by 0.41%.", "The r²SCAN+rVV10 gap changes by −51 meV when squeezed and by +49 meV when stretched, so dE/d ln V is 2.49 eV and dE/dP is −78.0 meV per GPa.", "The least direct gap changes by −10 meV when squeezed and by +9 meV when stretched, so its dE/d ln V is 0.48 eV and its dE/dP is −15.2 meV per GPa.", "A slope of under 1 eV in the volume is within the method's error, so even its sign is unsure."]}, "run_times": {"this_property": ["r²SCAN+rVV10 relaxation in a fixed cell, 5 runs (4 atoms, 338 k-points): from 9 s (1 step) to 16 s (3 steps) on 4 vCPUs (AMD EPYC), summing to 57 s.", "r²SCAN+rVV10 single point with band energies, 3 runs (4 atoms, 64 k-points, bands at 40 k-points): 6 to 8 s each on 4 vCPUs (AMD EPYC), summing to 21 s.", "Together these used 5.2 vCPU-minutes."]}}